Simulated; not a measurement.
{"formula": "Ba2YMn3O7", "space_group": "Pmmm", "property": "magnetic ground state among collinear orders", "method": {"name": "r²SCAN+U (U = 1.7 eV on Mn)", "program": "dft", "known_error": "On oxides and halides with a U in our tests, it told rightly whether a magnet has a net moment or is an antiferromagnet in 158 of 184, missed measured ordered moments by 0.3 μB on average, and gave an order to 10 of 11 that really have none. Its competing phases and elements may have used any of our builds. Put on one zero, their energies agreed within 0.13 meV per atom in nine of ten, but about one magnetic run in fifty ended in another state."}, "notes": ["The moments are spins alone, and a site's is that within a sphere whose radius is about 0.4 of its atom's shortest bond.", "A label such as Mn1 counts that element's sites, in the structure's order."], "caution": "Some of these results are doubtful; see the notes after them.", "structure": {"cell": {"a": 3.914, "b": 3.987, "c": 11.584}, "sites": [["Ba", "2q", 0, 0, 0.3217], ["Y", "1a", 0, 0, 0], ["Mn", "1h", 0.5, 0.5, 0.5], ["Mn", "2t", 0.5, 0.5, 0.1526], ["O", "1d", 0.5, 0, 0.5], ["O", "2r", 0, 0.5, 0.1209], ["O", "2s", 0.5, 0, 0.1215], ["O", "2t", 0.5, 0.5, 0.3329]], "relaxed_in": "r²SCAN+U (U = 1.7 eV on Mn)", "starting_structure": "a calculated one from the Materials Project"}, "values": {"magnetic_order": "antiferromagnetic", "kind_of_order_is_decided_in_this_method": false, "net_moment_μB_per_formula_unit": 0.0, "site_moments_μB": {"Mn1": [3.26, -3.26], "Mn2": [3.75, -3.75], "O4": [0.06, -0.06]}, "list_of_orders": [{"order": "the ground state's order (spins opposed in all of the Mn2–Mn2 pairs at 3.60 Å, none of the Mn1–Mn1 pairs at 3.90 Å, none of the Mn2–Mn2 pairs at 3.90 Å, none of the Mn1–Mn1 pairs at 4.00 Å, none of the Mn2–Mn2 pairs at 4.00 Å and none of the Mn1–Mn2 pairs at 4.03 Å)", "energy_meV_per_magnetic_atom": -23}, {"order": "spins opposed in all of the Mn2–Mn2 pairs at 3.60 Å, none of the Mn1–Mn1 pairs at 3.90 Å, none of the Mn2–Mn2 pairs at 3.90 Å, none of the Mn1–Mn1 pairs at 4.00 Å, none of the Mn2–Mn2 pairs at 4.00 Å and half of the Mn1–Mn2 pairs at 4.03 Å", "energy_meV_per_magnetic_atom": -16.7}, {"order": "spins opposed in all of the Mn2–Mn2 pairs at 3.60 Å, none of the Mn1–Mn1 pairs at 3.90 Å, none of the Mn2–Mn2 pairs at 3.90 Å, none of the Mn1–Mn1 pairs at 4.00 Å, none of the Mn2–Mn2 pairs at 4.00 Å and all of the Mn1–Mn2 pairs at 4.03 Å", "energy_meV_per_magnetic_atom": -8.6}, {"order": "parallel spins", "energy_meV_per_magnetic_atom": 0}, {"order": "spins opposed in all of the Mn2–Mn2 pairs at 3.60 Å, all of the Mn1–Mn1 pairs at 3.90 Å, all of the Mn2–Mn2 pairs at 3.90 Å, all of the Mn1–Mn1 pairs at 4.00 Å, all of the Mn2–Mn2 pairs at 4.00 Å and all of the Mn1–Mn2 pairs at 4.03 Å", "energy_meV_per_magnetic_atom": 195}]}, "ground_state": {"method": "r²SCAN+U", "program": "dft", "energy_above_hull_meV_per_atom": 32}, "notes_on_the_results": {"notes": ["By their coarse meshes of k-points, the list's energies can be several meV off.", "The magnetic order is undecided, since the lowest states are too close to rank with confidence. One of them has a net moment of 3.6 μB per formula unit, and the values are for another. Spins are opposed in all of the Mn2–Mn2 pairs at 3.54 Å and in none of the Mn1–Mn1 pairs at 3.91 Å. The spins form (001) layers 3.5 to 4.0 Å apart, three up and three down. The pairs that O bridges at over 140° are Mn–O–Mn at 3.91 to 4.02 Å (159 to 180°), all parallel.", "This is the lowest state found from 17 collinear starts. The list's distances and energies, per Mn, are from rougher runs with fewer k-points, on the structure relaxed from parallel spins. With the two compared states relaxed and with the full k-points, this state lies 26 meV per Mn below parallel spins. The list leaves out further states, from +16.6 up.", "The electrons with a U may settle in several states, and this is the lowest that a search found in this cell.", "The crystal comes out as a metal with its U, which suits insulators: a U favours moments, and an order of charges or orbitals that would open a gap can be missed."]}}